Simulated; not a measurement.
{"formula": "SrRhIrSn2", "space_group": "P4/nmm", "property": "band gap", "method": {"name": "HSE06, without phonons or spin–orbit coupling", "program": "dft", "known_error": "In our tests HSE06 closed several narrow gaps, of up to 0.3 eV, and an optical one of 0.75 eV. A zero can also be false where the real crystal has a lower symmetry."}, "structure": {"origin_choice": 2, "cell": {"a": 4.554, "c": 10.733}, "sites": [["Sr", "2c", 0.25, 0.25, 0.2459], ["Rh", "2a", 0.75, 0.25, 0], ["Ir", "2c", 0.25, 0.25, 0.631], ["Sn", "2b", 0.75, 0.25, 0.5], ["Sn", "2c", 0.25, 0.25, 0.8762]], "relaxed_in": "r²SCAN", "starting_structure": "a calculated one from the Open Quantum Materials Database"}, "values": {"band_gap_eV": 0.0, "band_gap_with_spin_orbit_eV": null}, "ground_state": {"method": "r²SCAN", "program": "dft", "energy_above_hull_meV_per_atom": 0, "band_gap_eV": 0.0, "band_gap_with_spin_orbit_eV": 0.0, "magnetic_order": "none"}, "notes_on_the_results": {"notes": ["HSE06 with spin–orbit coupling wasn't run, since so plain a metal would have no gap with it either."]}, "run_times": {"this_property": ["HSE06 single point with band energies (10 atoms, 72 k-points, bands at 7 k-points): 37 s on 16 vCPUs (AMD EPYC)."]}}